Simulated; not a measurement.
{"formula": "La3Mg2Ga9", "space_group": "Immm", "property": "electric field gradients and quadrupole couplings", "method": {"name": "r²SCAN", "program": "dft", "known_error": "In our tests on 74 crystals, 83 quadrupole couplings of various elements lay typically 10% from the measured ones, and within 25% four times in five, though small ones can be far off."}, "notes": ["The gradients are for atoms at rest. Vzz is the tensor's principal value of largest size. A coupling is the size of eQVzz/h, for the isotope's tabulated quadrupole moment Q (Stone, IAEA, INDC(NDS)-0833, 2021). A site's number counts its element's sites in the structure's order."], "caution": "Some of these results are doubtful; see the notes after them.", "structure": {"cell": {"a": 4.352, "b": 10.028, "c": 13.486}, "sites": [["La", "2a", 0, 0, 0], ["La", "4i", 0, 0, 0.3101], ["Mg", "4h", 0, 0.2096, 0.5], ["Ga", "2d", 0.5, 0, 0.5], ["Ga", "8l", 0, 0.2721, 0.1446], ["Ga", "8l", 0, 0.3687, 0.3346]], "relaxed_in": "r²SCAN", "starting_structure": "a calculated one from the Alexandria database"}, "values": {"sites": {"La1": {"Vzz_1e21_V_per_m2": 2.3, "asymmetry": 0.13, "isotope": "139La", "quadrupole_coupling_size_MHz": 11.4, "highest_NQR_line_MHz": 2.45}, "La2": {"Vzz_1e21_V_per_m2": -4.84, "asymmetry": 0.8, "isotope": "139La", "quadrupole_coupling_size_MHz": 24.1, "highest_NQR_line_MHz": 4.81}, "Mg": {"Vzz_1e21_V_per_m2": 0.34, "asymmetry": 0.47, "isotope": "25Mg", "quadrupole_coupling_size_MHz": 1.64, "highest_NQR_line_MHz": 0.472}, "Ga1": {"Vzz_1e21_V_per_m2": -6.43, "asymmetry": 0.99, "isotope": "69Ga", "quadrupole_coupling_size_MHz": 26.6, "highest_NQR_line_MHz": 15.3}, "Ga2": {"Vzz_1e21_V_per_m2": 4.64, "asymmetry": 0.21, "Vzz_axis": "at 78° to its shortest bond (to Ga)", "isotope": "69Ga", "quadrupole_coupling_size_MHz": 19.2, "highest_NQR_line_MHz": 9.67}, "Ga3": {"Vzz_1e21_V_per_m2": 2.67, "asymmetry": 0.33, "Vzz_axis": "at 60° to its shortest bond (to Ga)", "isotope": "69Ga", "quadrupole_coupling_size_MHz": 11.0, "highest_NQR_line_MHz": 5.61}}}, "ground_state": {"method": "r²SCAN", "program": "dft", "energy_above_hull_meV_per_atom": 32, "magnetic_order": "none"}, "notes_on_the_results": {"notes": ["By Löwdin's projections, Ga1's p orbital along the axis of Vzz holds 0.98 electrons, and the two across it 0.68 each on average; Ga2's p orbital along the axis of Vzz holds 0.72 electrons, and the two across it 0.78 each on average; Ga3's p orbital along the axis of Vzz holds 0.72 electrons, and the two across it 0.80 each on average. These counts move charge from anions to cations, so they compare only between sites with like neighbours, and to about 0.03 electron. In our tests such counts followed large changes of a gradient, but not always those of about 10%.", "At La1, La2 and Mg, a coarser mesh of k-points may change the gradient by up to a quarter, or by 0.04 × 10²¹ V/m² where it is small.", "Where the asymmetry is near 1, Vzz's sign and axis say little."]}, "run_times": {"this_property": ["r²SCAN single point with electric field gradients, 2 runs (14 atoms): 12 s (288 k-points) and 21 s (675 k-points) on 16 vCPUs (AMD EPYC).", "r²SCAN single point (14 atoms, 288 k-points): 17 s on 16 vCPUs (AMD EPYC).", "Together these used 13 vCPU-minutes."]}}